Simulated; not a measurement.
{"formula": "NiGaS2", "space_group": "P-4m2", "property": "magnetocrystalline anisotropy and orbital moments", "method": {"name": "r²SCAN with spin–orbit coupling, in the projected form, by second variation, summed by tetrahedra, without the spins' canting", "program": "dft", "known_error": "On 20 ferromagnetic metals in our tests, given their measured structures and orders, it had the measured easy direction for 16 and the anisotropy constant within a factor of two for 10, but another order can reverse its sign. r²SCAN has no unique form for spins that can tilt. On 60 random magnets with small cells, in the DFT code but with smearing, older PAW data and coarser k-meshes, the spin–orbit part in its multicollinear form, which we trust less, differed from the projected form's by a median of 21%, and had the other sign for 6."}, "notes": ["The anisotropy is for 0 K, and includes the dipolar energy. We haven't tested the orbital moments against measurements.", "The remaining notes are on the crystal's structure and ground state.", "Without a U, r²SCAN can turn an insulating sulfide or selenide with moments into a metal, as r²SCAN did GaV₄S₈ in our tests, though most such metals had no gap in HSE06 either.", "r²SCAN can give a metal moments that are too large, or that the real one lacks, and can choose the wrong order."], "caution": "The crystal's structure or ground state is in some doubt; see the notes after the results.", "structure": {"cell": {"a": 3.644, "c": 5.398}, "sites": [["Ni", "1a", 0, 0, 0], ["Ga", "1c", 0.5, 0.5, 0.5], ["S", "2g", 0, 0.5, 0.239]], "relaxed_in": "r²SCAN", "starting_structure": "a calculated one from the Alexandria database"}, "values": {"anisotropy_constant_MJ_per_m3": 0.55, "anisotropy_energy_meV_per_magnetic_atom": 0.25, "easy_axis": "b", "hard_axis": "a", "direction_is_clear_of_the_k_point_error": true, "spin_magnetisation_T": 0.16, "orbital_moments_μB": {"spins along b": {"Ni": 0.09}, "spins along c": {"Ni": 0.06}}}, "ground_state": {"method": "r²SCAN", "program": "dft", "energy_above_hull_meV_per_atom": 47, "magnetic_order": "ferromagnetic", "kind_of_order_is_decided_in_this_method": false}, "notes_on_the_results": {"notes": ["Spin–orbit coupling is added to the collinear state by second variation. In r²SCAN the spin moments within atomic spheres are Ni 0.88, S 0.06 μB.", "The easiest direction is b. Spins along c cost 0.247 meV per magnetic atom more, and along a, the hardest, 0.266. The barrier between the first two is K = 0.55 MJ/m³, to within about 0.27 from the k-points and how they are summed. The order has less symmetry than the crystal, and these directions are for one of its domains.", "In meV per magnetic atom, the energy along c less that along b is made of +0.218 from spin–orbit coupling in second variation with smearing, +0.028 from removing the smearing and +0.001 from the dipolar fields between the atoms (without a sample's shape). Half the change in each element's spin–orbit energy is Ni +0.219, Ga +0.003, S −0.008. That splits what two elements cause together equally between them, and would add up to the first part if second order were exact.", "Orbital moments are means over a site's atoms, projected on orthogonalised (Löwdin) atomic orbitals, in second variation, and positive where parallel to the atom's spin.", "The anisotropy field 2|K|/M would be 8.5 T and the hardness 5.13, but no field, magnetic hardness or energy product is given as a value where μ₀M is under 0.2 T.", "The dipolar part is summed over the spin density of the run without spin–orbit coupling. It leaves out each atom's field on itself, taking an atom to be all the points that lie nearest to it.", "In its projected form, r²SCAN sees the spin density only along the direction that is being tested, so a tilt of the spins away from that direction has no exchange field. Symmetry lets the spins cant when they lie along some of these directions. The projected form leaves out the energy of that canting, which can exceed the whole anisotropy, and reverse its sign.", "The finest k-mesh has 4,050 points. The directions' energies are summed on it by tetrahedra, which have no smearing but converge more slowly with the k-mesh. The density, the spin and orbital moments and the elements' shares have a Gaussian smearing of 0.1 eV. The PAW data and the cutoff, of 528 eV, are the defaults of the DFT code.", "The remaining notes are on the crystal's structure and ground state.", "The magnetic order is undecided, since an order that lay near or below parallel spins in rougher runs has no final run on this structure.", "A distortion to a lower symmetry shifts atoms by up to 0.09 Å, which is averaged out in the structure that is given."]}, "run_times": {"this_property": ["r²SCAN single point (16 atoms, 150 k-points, spin-polarised): 58 s on 8 vCPUs (Intel Xeon).", "NumPy and SciPy, dipolar sum over the spin density: 9 s on 8 vCPUs (Intel Xeon).", "r²SCAN single point with force-theorem magnetic anisotropy, continued from the converged state, 2 runs (16 atoms, 150 k-points, spin-polarised): 8.7 min (1,200-point k-mesh for the non-self-consistent bands) and 16 min (4,050-point k-mesh for the non-self-consistent bands) on 8 vCPUs (Intel Xeon).", "Together these used 3.4 vCPU-hours."]}}